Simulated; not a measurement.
{"formula": "Rh4PdGa3", "space_group": "P4/mmm", "property": "optical response and colour of a metal", "method": {"name": "r²SCAN", "program": "dft", "known_error": "In our tests on 21 metals, its reflectance near 633 nm missed the measured one by 4 percentage points in the median, but by 19 to 28 in copper, TiN and AuAl₂, and in an earlier test by 38 in VN."}, "notes": ["The spectrum is that of independent particles, without local fields or spin–orbit coupling. The free electrons' damping isn't calculated, but taken as 0.1 eV. The transitions between bands are smeared by 0.1 eV, and their lifetimes, which would smooth peaks and dips, are left out.", "A reflectance is a flat surface's at normal incidence, and the colour is that of its mirror reflection in daylight. They and ε are means over polarisations. The film is free-standing and has that mean ε, and the sunlight is AM1.5G. The sphere is far smaller than the wavelength, and a value for a range is a mean over photon energy.", "These are the figures of the magnetic order that is given, and can change much with that order. The plasma energy and colour can be far off if the moments are false.", "The lowest plasmon is taken as the first energy at which ε₁ rises through zero with an ε₂ under 2, or under 5 if that zero is sharp. The strongest peak of energy loss can lie far higher. Over 8 eV ε₁ often grazes zero, so the plasmon can be many eV wide, and another zero could have counted. Its energy hasn't been tested against measurement."], "caution": "The crystal's structure or ground state is in some doubt; see the notes after the results.", "values": {"unscreened_plasma_energy_of_free_electrons_eV": 3.83, "least_unscreened_plasma_energy_over_polarisations_eV": 3.73, "polarisation_of_plasmon_and_onset": "none, as they are those of the mean ε", "lowest_plasmon_eV": 18.58, "interband_onset_eV": null, "reflectance_percent": {"450 nm": 53, "550 nm": 55, "633 nm": 57, "650 nm": 57}, "permittivity_at_633_nm": {"ε1": -1.4, "ε2": 23}, "interband_ε2": {"0.5 eV": 64, "0.75 eV": 35, "1 eV": 31, "1.25 eV": 32, "1.5 eV": 30, "2 eV": 22, "3 eV": 13, "5 eV": 7.0}, "plasmonic_quality_−ε1/ε2_at_633_nm": 0.06, "colour_CIELAB": {"L*": 79, "a*": 0, "b*": 2, "C*": 2}, "sunlight_absorbed_by_an_opaque_piece_percent": 42, "daylight_through_a_10_nm_film_percent": 22, "width_of_hyperbolic_range_eV": 0.0, "absorption_of_a_small_sphere_in_water_um2_per_um3": {"400 to 700 nm": 15, "700 to 1350 nm": 4.5}, "mean_interband_ε2_from_800_to_2500_nm": 36}, "structure": {"cell": {"a": 4.231, "c": 6.182}, "sites": [["Rh", "4i", 0, 0.5, 0.2644], ["Pd", "1a", 0, 0, 0], ["Ga", "1b", 0, 0, 0.5], ["Ga", "1c", 0.5, 0.5, 0], ["Ga", "1d", 0.5, 0.5, 0.5]], "relaxed_in": "r²SCAN", "starting_structure": "a calculated one from the Alexandria database"}, "ground_state": {"method": "r²SCAN", "program": "dft", "energy_above_hull_meV_per_atom": 48, "magnetic_order": "ferromagnetic", "kind_of_order_is_decided_in_this_method": false}, "notes_on_the_results": {"notes": ["The free electrons' plasma energy is 3.83 eV (3.9 across c and 3.7 along c). The mean ε₁ first rises through zero at 0.90 eV, but with an ε₂ of 33 that is too damped to count as a plasmon. The lowest zero that is sharp, or has little loss, is the plasmon at 18.58 eV.", "The mean ε₂ of the transitions between bands is already over 1 at 0.3 eV, the lowest energy that is looked at, so no onset is given. A clear window, in which it stays under 1 just above the plasmon, is looked for only where the plasmon lies under 5 eV.", "The absorption of a small sphere of it in water has no strong, clear peak between 0.5 and 5 eV, but rises to 56 μm² per μm³ by 5 eV. The sphere's plasmon needs ε₁ near −3.5 and a small ε₂.", "From 0.78 eV to 1.28 eV, ε₁ is negative for one polarisation and positive for another, and that is the widest of several such stretches. But to count as hyperbolic it has to be larger in size than ε₂ in both, and no such range is 0.05 eV wide. Within that stretch it comes nearest at 0.83 eV, where ε is −11 + 41i across c and 6.2 + 20i along c.", "The remaining notes are on the crystal's structure and ground state.", "The magnetic order is undecided, since the lowest states are too close to rank with confidence. DFT often gives a metal weak moments that the real one lacks, so this one's may not be real."]}, "run_times": {"this_property": ["r²SCAN single point with independent-particle optics (8 atoms, 810 k-points, 405-point k-mesh for the optics, 126 bands, k·p interpolation between the k-points, spin-polarised): 2.1 min on 4 vCPUs (AMD EPYC)."]}}